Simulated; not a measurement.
{"fragment": "SiH3SiHSiH3", "formula": "Si3H7", "covered_by": "Ni*, 24 in the cell, or 22.9 a nm²", "face": "δ-Ni₂Si(100)", "about": "Part of a network of reactions for the thermal atomic layer deposition of Ni2Si on itself. The slab was cut from the crystal at rev-vdW-DF2's lattice (a = 5.016, b = 3.715, c = 7.040 Å), and is 6.9 Å thick, with its lowest 44% of atoms held and Ni outermost. In rev-vdW-DF2 it had the lowest surface energy, by only 1 to 3%, of 57 endings of 9 low-index faces that aren't polar, each in its smallest cell, at chemical potentials midway between those of the film's equilibria with its two neighbouring solids. In rev-vdW-DF2's tests of this slab with Cl, CO and an adatom, a finer k-mesh than the energies' moved an energy of adsorption by up to 0.007 eV (0.5%), a wider cell (where the site was the same) by 0.009 eV (0.7%), and more held layers by 0.07 eV (5.0%), where the percentages are of those energies' mean size. The film is taken to be this form of the crystal, though it may grow in another, or be amorphous.", "method": "Plane-wave PAW DFT in our DFT code. rev-vdW-DF2 made the structures and vibrations, from starts that learned potentials proposed, and r²SCAN+rVV10, optB88-vdW and RPBE are single points on those structures. optB88-vdW is close kin to rev-vdW-DF2, so their agreement shows little. RPBE has no dispersion, so it binds large fragments too weakly, to the slab and to each other. A star marks what is adsorbed. Energies are electronic, with no zero-point energy unless they say so. PET-MAD ran with D3 dispersion. The slab is Ni48Si24, with its lowest 32 atoms held, in a cell of 1.05 nm² by 25 Å, with a dipole correction. Its k-mesh is 2×2 shifted for structures and 3×3 for energies, which are extrapolated from a Gaussian smearing of 0.2 eV. Each energy had a search for lower electronic states. rev-vdW-DF2's also tested for a magnet, and the other methods have spin only where it found one. In a bond or a structure the slab's atoms are marked (s) and the layer's (l), and z is from the slab's highest atom under the layer alone. Atoms count as bonded within 1.22 times the sum of their covalent radii plus 0.1 Å, and hollows of different stacking aren't told apart. The layer serves as the surface. Its atoms stay near their places in the lowest arrangement found in which all touch the slab, and none of the slab's moves by over about 1.8 Å. Each energy is taken against that layer alone. Whatever the equation names is added to the whole layer. Whether such a layer would form, or last at a process's temperature, isn't tested here.", "the_layer_alone_in_rev-vdW-DF2": {"copies_by_their_bonds": {"Ni to 1 Ni": 8, "Ni to 3 Ni and 2 Si": 4, "Ni to 3 Ni": 4, "Ni to 1 Ni and 1 Si": 4, "Ni to 4 Ni and 1 Si": 4}, "contacts_of_bonding_length_between_copies": {"Ni–Ni": 72}}, "known_errors": ["Against 9 binding energies of H, O and small molecules on Ru, Rh and Ir, derived from measurements, the mean absolute error was 0.33 eV (29% of the mean size) in rev-vdW-DF2, 0.49 (43%) in r²SCAN+rVV10, 0.33 (29%) in optB88-vdW and 0.29 (25%) in RPBE. In rev-vdW-DF2, all of them were too strong. RPBE's error is mostly that of NH₃ and two alkanes, which it binds too weakly or not at all. In rev-vdW-DF2, 7 differences between them of over 0.2 eV (0.61 on average) were 25% off, and 100% had the right sign. So rev-vdW-DF2 missed our pass mark (0.2 eV and 25%, with differences under 50% off and 85% right in sign). Trends between faces are barely tested. No measured case had a halogen, a precursor or a large ligand, or was on Mo or a compound.", "That check is of clean faces. Among spectators only two values were checked, water's binding among O on Ru and CO's barrier to burning among O on Rh (with 0.44 of a layer, against the measured 0.5), and the mean absolute error was 0.18 eV (20% of the mean size) in rev-vdW-DF2, 0.33 (37%) in r²SCAN+rVV10, 0.18 (21%) in optB88-vdW and 0.27 (30%) in RPBE. These are too few for a pass.", "A lower arrangement may exist. A fragment that is no step's reactant has seldom had such a start.", "Of 161 random states and tops on covered faces, a search twice as long from another seed found one lower by over 0.1 eV for 29 (18%), by 1.12 eV at most, and only a higher one for 25. It found one for 1 of the 2 that had none.", "In 14 random cases with no spin in the narrower cells, VASP's r²SCAN+rVV10 gave the saddles' heights over their two ends within 0.008 eV of this program's on average (1.0% of their mean size), and 0.04 eV at worst."], "search": "The learned potential PET-MAD relaxed 112 starts. Another learned potential relaxed the lowest again, with more starts. DFT relaxed 2 of the proposed structures.", "outcome": "No minimum was found in which it and the layer both stay whole. In rev-vdW-DF2 the lowest of the starts that broke gave SiHSiSiH* + 5 H*.", "run_times": ["a search for a fragment's layers with the learned potential PET-MAD (97 atoms): 2,556 s on 16 vCPUs (AMD EPYC).", "anneals by molecular dynamics, and relaxations with a learned potential, and not DFT (96 atoms): 114 s on one shared H100.", "relaxations with a learned potential, and not DFT, 2 runs (96 to 106 atoms): 1 to 25 s each on one shared H100.", "rev-vdW-DF2 relaxation of a slab in our DFT code, 6 runs (96 to 106 atoms): 242 to 462 s each on 16 vCPUs (AMD EPYC).", "rev-vdW-DF2 single point on a slab in our DFT code, with a search for lower electronic states, 3 runs (96 atoms): 377 to 910 s each on 16 vCPUs (AMD EPYC, Intel Xeon).", "a search for a fragment's poses with the learned potential PET-MAD (106 atoms): 1,185 s on 16 vCPUs (Intel Xeon).", "r²SCAN+rVV10 single point on a slab in our DFT code, with a search for lower electronic states (96 atoms): 1,243 s on 16 vCPUs (Intel Xeon).", "optB88-vdW single point on a slab in our DFT code, with a search for lower electronic states (96 atoms): 943 s on 16 vCPUs (Intel Xeon).", "RPBE single point on a slab in our DFT code, with a search for lower electronic states (96 atoms): 274 s on 16 vCPUs (AMD EPYC)."]}